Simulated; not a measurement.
{"formula": "CaMgSi", "space_group": "Pnma", "property": "phonon spectrum", "method": {"name": "harmonic phonons by finite displacements in r²SCAN", "program": "The DFT code for the forces and phonopy 4.13 for the interpolation, with our own scripts for the force constants and sums", "known_error": "In our tests of r²SCAN on insulators without moments, the highest optical frequency at Γ, without any longitudinal shift, was typically 1.3% from the measured one (91 crystals) and the entropy at 298 K 1.2% (62), with nine in ten within about 6 and 4%, but one soft polar mode was 30% too low."}, "notes": ["The force constants are from frozen waves at 9 distinct wavevectors, on a superlattice that is at least 17 Å across.", "The sums over the modes are given whether or not the crystal survives to each temperature, and leave out anharmonicity and thermal expansion.", "An instability between the calculated wavevectors could be missed, as could a weak one to a uniform strain.", "The Debye temperature is that of a Debye spectrum with the same mean frequency, and can lie far from the usual one, which rests on the sound waves.", "The dispersion's lines are in the reciprocal axes of the conventional cell, and run from Γ up to the wave that doubles the primitive cell. A point with * is interpolated, which is least sure for the lowest branches, and can make a real mode imaginary. Without the LO–TO splitting, its longitudinal modes may be too low at ζ = 0, and any interpolated point is less sure.", "Wavevectors q are in the reciprocal axes of the conventional cell."], "caution": "Some of these results are doubtful; see the notes after them.", "values": {"has_imaginary_modes": false, "highest_frequency_cm-1": 323, "optical_frequencies_at_gamma_cm-1": [125, 134, 141, 142, 146, 147, 157, 157, 158, 176, 180, 188, 189, 189, 189, 190, 212, 213, 224, 227, 233, 245, 248, 259, 264, 276, 280, 280, 285, 289, 292, 292, 300], "frequencies_at_zone_boundary_cm-1": {"q = (0, 0, 1/2)": [81, 81, 88, 88, 121, 121, 149, 149, 151, 151, 165, 165, 183, 183, 186, 186, 189, 189, 207, 207, 219, 219, 225, 225, 248, 248, 250, 250, 282, 282, 288, 288, 289, 289, 319, 319], "q = (1/2, 0, 0)": [83, 83, 94, 94, 139, 139, 144, 144, 152, 152, 153, 153, 168, 168, 170, 170, 193, 193, 200, 200, 206, 206, 245, 245, 254, 254, 272, 272, 281, 281, 286, 286, 290, 290, 310, 310], "q = (1/2, 0, 1/2)": [110, 110, 112, 112, 121, 121, 122, 122, 163, 163, 164, 164, 180, 180, 184, 184, 195, 195, 200, 200, 207, 207, 220, 220, 245, 245, 248, 248, 284, 284, 285, 285, 307, 307, 314, 314], "q = (0, 1/2, 1/2)": [122, 122, 126, 126, 132, 132, 142, 142, 144, 144, 176, 176, 176, 176, 183, 183, 194, 194, 206, 206, 224, 224, 230, 230, 243, 243, 260, 260, 276, 276, 279, 279, 289, 289, 304, 304], "q = (1/2, 1/2, 0)": [124, 124, 124, 124, 136, 136, 136, 136, 155, 155, 155, 155, 184, 184, 184, 184, 209, 209, 209, 209, 234, 234, 234, 234, 240, 240, 240, 240, 279, 279, 279, 279, 297, 297, 297, 297], "q = (1/2, 1/2, 1/2)": [126, 126, 126, 126, 137, 137, 137, 137, 150, 150, 150, 150, 172, 172, 172, 172, 208, 208, 208, 208, 233, 233, 233, 233, 254, 254, 254, 254, 281, 281, 281, 281, 293, 293, 293, 293], "q = (0, 1/2, 0)": [128, 128, 133, 133, 138, 138, 146, 146, 153, 153, 155, 155, 180, 180, 180, 180, 209, 209, 213, 213, 220, 220, 233, 233, 234, 234, 248, 248, 276, 276, 282, 282, 283, 283, 306, 306]}, "dispersion_cm-1": {"(ζ, 0, 0)": {"ζ = 0": [0, 0, 0, 125, 134, 141, 142, 146, 147, 157, 157, 158, 176, 180, 188, 189, 189, 189, 190, 212, 213, 224, 227, 233, 245, 248, 259, 264, 276, 280, 280, 285, 289, 292, 292, 300], "ζ = 1/4*": [45, 50, 79, 112, 128, 137, 137, 148, 149, 154, 156, 157, 174, 179, 182, 186, 193, 194, 194, 204, 204, 217, 239, 241, 245, 253, 259, 272, 278, 279, 284, 286, 289, 291, 304, 304], "ζ = 1/2": [83, 83, 94, 94, 139, 139, 144, 144, 152, 152, 153, 153, 168, 168, 170, 170, 193, 193, 200, 200, 206, 206, 245, 245, 254, 254, 272, 272, 281, 281, 286, 286, 290, 290, 310, 310]}, "(0, ζ, 0)": {"ζ = 0": [0, 0, 0, 125, 134, 141, 142, 146, 147, 157, 157, 158, 176, 180, 188, 189, 189, 189, 190, 212, 213, 224, 227, 233, 245, 248, 259, 264, 276, 280, 280, 285, 289, 292, 292, 300], "ζ = 1/4*": [77, 87, 114, 132, 135, 136, 141, 145, 146, 150, 160, 166, 176, 180, 184, 195, 195, 201, 213, 214, 216, 231, 231, 234, 239, 241, 241, 258, 263, 276, 278, 282, 284, 298, 300, 316], "ζ = 1/2": [128, 128, 133, 133, 138, 138, 146, 146, 153, 153, 155, 155, 180, 180, 180, 180, 209, 209, 213, 213, 220, 220, 233, 233, 234, 234, 248, 248, 276, 276, 282, 282, 283, 283, 306, 306]}, "(0, 0, ζ)": {"ζ = 0": [0, 0, 0, 125, 134, 141, 142, 146, 147, 157, 157, 158, 176, 180, 188, 189, 189, 189, 190, 212, 213, 224, 227, 233, 245, 248, 259, 264, 276, 280, 280, 285, 289, 292, 292, 300], "ζ = 1/4*": [45, 48, 64, 114, 121, 135, 142, 147, 155, 159, 161, 171, 174, 179, 183, 189, 189, 190, 197, 211, 218, 222, 225, 231, 243, 247, 254, 260, 277, 278, 287, 287, 287, 291, 300, 317], "ζ = 1/2": [81, 81, 88, 88, 121, 121, 149, 149, 151, 151, 165, 165, 183, 183, 186, 186, 189, 189, 207, 207, 219, 219, 225, 225, 248, 248, 250, 250, 282, 282, 288, 288, 289, 289, 319, 319]}}, "density_of_states": {"bin_width_cm-1": 20, "percent_of_modes": [0, 0, 0, 1, 2, 4, 10, 12, 9, 10, 10, 10, 9, 6, 11, 5, 0]}, "mean_frequency_cm-1": 204, "mean_frequency_by_element_cm-1": {"Ca": 161, "Mg": 225, "Si": 227}, "debye_temperature_of_the_mean_frequency_K": 392, "widest_gap_cm-1": 0, "zero_point_energy_meV_per_atom": 38.0, "vibrational_free_energy_meV_per_atom": {"50 K": 38, "100 K": 36, "200 K": 22, "298 K": -2, "600 K": -117, "1000 K": -329}, "vibrational_entropy_J_per_K_mol_atoms": {"50 K": 1.3, "100 K": 7.0, "200 K": 19.0, "298 K": 27.7, "600 K": 44.4, "1000 K": 56.9}, "isochoric_heat_capacity_J_per_K_mol_atoms": {"50 K": 3.9, "100 K": 13.0, "200 K": 20.7, "298 K": 22.9, "600 K": 24.4, "1000 K": 24.7}, "isochoric_specific_heat_at_298_K_J_per_g_K": 0.742, "mean_on_site_force_constant_N_per_m": {"Ca": 67, "Mg": 77, "Si": 90}, "rms_displacement_along_one_axis_at_298_K_Å": {"Ca": 0.097, "Mg": 0.096, "Si": 0.088}, "rms_displacement_along_one_axis_at_0_K_Å": {"Ca": 0.053, "Mg": 0.059, "Si": 0.054}, "rms_displacement_by_axis_at_298_K_Å": {"Ca": {"a": 0.096, "b": 0.099, "c": 0.097}, "Mg": {"a": 0.1, "b": 0.092, "c": 0.095}, "Si": {"a": 0.089, "b": 0.083, "c": 0.091}}}, "structure": {"cell": {"a": 7.473, "b": 4.426, "c": 8.272}, "sites": [["Ca", "4c", 0.0189, 0.25, 0.1811], ["Mg", "4c", 0.1435, 0.25, 0.5639], ["Si", "4c", 0.271, 0.25, 0.8861]], "relaxed_in": "r²SCAN", "starting_structure": "a measured one from the Crystallography Open Database"}, "ground_state": {"method": "r²SCAN", "program": "dft", "energy_above_hull_meV_per_atom": 0, "magnetic_order": "none"}, "notes_on_the_results": {"notes": ["With so small a gap the electrons are smeared by 0.15 eV, as a metal's are, which can put some of them across it.", "The band gap in r²SCAN is too small for Born charges, so the LO–TO splitting is left out near Γ, and the top of each band of modes may be too low. So may the highest frequency, and any gap between the bands may be too wide or not be real.", "The zone's boundary is listed only where a wave doubles the cell. The softest mode there has 50% of its kinetic energy on Ca, 25% on Si and 25% on Mg, and moves the atoms mostly along a. Ca moves furthest.", "The spectrum has no gap wider than 6 cm⁻¹.", "The remaining notes are on the crystal's structure and ground state.", "Learned potentials relaxed some other structures of this formula and put them higher, and DFT didn't calculate them, so one may still be lower.", "In r²SCAN, a gap as narrow as this crystal's is often half the real one, or less."]}, "run_times": {"this_property": ["r²SCAN single point, 69 runs: from 13 s (12 atoms, 432 k-points) to 2.3 min (48 atoms, 108 k-points) on 16 vCPUs, summing to 75 min.", "phonopy, phonon spectrum and thermal properties from given force constants (12 atoms): 1 s on 4 vCPUs (AMD EPYC).", "phonopy, phonon density of states from given force constants (12 atoms): 1 s on 4 vCPUs (AMD EPYC).", "phonopy, phonon dispersion from given force constants (12 atoms): 1 s on 4 vCPUs (AMD EPYC).", "Together these used 20 vCPU-hours."]}}